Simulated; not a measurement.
{"material": "amorphous Hf₈₅Ti₁₅ oxide", "family": "amorphous high-κ oxides", "design": {"base": "Hf", "second": "Ti", "second_percent": 15, "third": null, "third_percent": 0, "fourth": null, "fourth_percent": 0, "nitrogen": 0}, "nominal_atomic_percent": {"Hf": 28.33, "O": 66.67, "Ti": 5.0}, "method": "One cell of this glass, which learned potentials quenched from the melt and DFT then relaxed. One cell's values scatter about the glass's. Springs kept the hot anions from pairing. So fast a quench leaves more disorder than a real glass has, and the composition may really crystallise or unmix. VASP then calculated the cells in r²SCAN+rVV10 at one k-point, without spin. A cell counts as relaxed if no force is over 0.15 eV/Å. A learned potential proposes how the ions follow a strain or a field, and directions in which it slides are pinned. That can leave one cell's modulus a fifth too high. The moduli are Voigt's averages, an upper bound. Neighbours are counted within 1.32 times the cation's usual distance to its three nearest anions, and their means are over the cations. The mean bond length averages each kind of bond's median. The formation energy is from the elements' crystals and molecules, whose runs had their own cutoff and k-meshes, with no correction. The electrons' responses are plain r²SCAN's. The spectrum is of independent electrons on a finer mesh, with the empty bands raised by HSE06's shift. Tauc's line is fitted where α is 30,000 to 200,000 per cm, and no gap is given where it ends well below the cells' lowest transitions. The index is at 633 nm, from ε∞ in a finite field, with that spectrum's dispersion.", "check_against_measurements": {"summary": "Against measurements on dense films and bulk glasses of oxides and oxynitrides, this method's mean error, and its root-mean-square error in a change, were: density 1% low and 5% (45 cases); Young's modulus 18% low and 21% (29 cases); index 1% high and 3% (34 cases); dielectric constant κ 3% low and 37% (76 cases); Tauc gap 13% low and 23% (31 cases, and 1 with no value). Over amorphous materials of all sorts, they were 1% high and 2% for 50 bond lengths, and 1% high and 13% for 53 coordination numbers. No formation energy or thermal conductivity was compared.", "properties": {"density": {"bar": "met", "least_change_taken_as_resolved": "12%"}, "Young's modulus": {"bar": "missed, with an error in a change of 21% (23% among films), against a bar of 11% and 64% for predicting no change", "least_change_taken_as_resolved": "26%"}, "refractive index": {"bar": "missed, with an error in a change of 4.1% among films, against a bar of 3.5% and 19% for predicting no change", "least_change_taken_as_resolved": "7%"}, "dielectric constant κ": {"bar": "missed, with an error in a change of 37% (45% among films), against a bar of 15% and 90% for predicting no change", "least_change_taken_as_resolved": "57%"}, "Tauc gap": {"bar": "missed, with an error in a change of 23%, against a bar of 9% and 39% for predicting no change", "least_change_taken_as_resolved": "26%"}, "mean bond length": {"bar": "missed, with an error in a change of 2.7% among films, against a bar of 2% and 22% for predicting no change", "least_change_taken_as_resolved": "4%"}, "mean coordination number": {"bar": "missed, with an error in a change of 13% (15% among films), against a bar of 10% and 69% for predicting no change", "least_change_taken_as_resolved": "17%"}}}, "atoms_in_the_cell": {"Hf": 28, "O": 66, "Ti": 5}, "density_g_per_cm3": 8.413, "youngs_modulus_gpa": 144.24, "mean_coordination": 6.121, "mean_bond_length_angstrom": 2.075, "formation_energy_ev_per_atom": -3.666, "static_dielectric_constant": 18.69, "refractive_index": 2.103, "tauc_gap_ev": 4.368, "bulk_modulus_gpa": 136.335, "shear_modulus_gpa": 54.485, "electronic_dielectric_constant": 4.281, "hse06_gap_between_levels_at_gamma_ev": 4.296, "failures": [], "structure_from_the_learned_potential": {"cubic_cell_side_angstrom": 10.77, "positions_angstrom": {"Hf": [[10.767, 4.238, 2.009], [2.743, 1.69, 1.543], [3.946, 1.255, 8.424], [6.314, 3.966, 9.746], [7.952, 4.197, 4.755], [0.648, 8.377, 5.31], [2.237, 8.96, 2.341], [1.134, 2.656, 7.657], [5.877, 7.544, 8.355], [9.96, 9.969, 0.855], [9.086, 8.166, 8.438], [5.95, 0.952, 5.442], [6.793, 7.258, 5.321], [4.975, 4.294, 6.822], [9.07, 1.205, 6.869], [9.274, 7.278, 2.779], [4.041, 8.988, 5.924], [9.552, 4.831, 8.261], [5.347, 3.81, 1.981], [2.353, 6.314, 8.004], [4.344, 6.687, 0.772], [1.099, 9.741, 8.304], [7.902, 1.768, 1.812], [3.267, 6.192, 3.832], [4.201, 9.938, 10.724], [5.658, 9.774, 2.735], [0.285, 5.118, 5.093], [2.903, 2.919, 4.818]], "O": [[9.599, 6.543, 9.272], [8.441, 0.515, 0.275], [10.233, 9.542, 9.669], [3.905, 7.48, 7.557], [4.833, 7.289, 4.863], [4.639, 8.229, 2.054], [5.017, 7.999, 10.125], [7.76, 7.209, 7.224], [9.848, 2.883, 7.604], [0.386, 8.219, 1.444], [5.352, 2.833, 8.318], [4.719, 10.331, 4.451], [2.871, 10.337, 8.982], [1.297, 2.968, 0.887], [9.981, 0.698, 5.033], [7.68, 2.455, 5.842], [6.915, 0.66, 3.419], [1.715, 4.651, 3.539], [6.07, 10.34, 0.861], [8.011, 6.253, 4.007], [1.636, 1.863, 3.529], [7.056, 8.817, 3.886], [2.803, 1.891, 6.711], [3.786, 1.16, 10.709], [8.628, 8.707, 1.555], [1.267, 6.548, 6.288], [2.089, 9.293, 6.552], [2.516, 6.803, 1.928], [10.375, 8.825, 7.037], [4.003, 2.589, 2.925], [6.439, 5.213, 5.722], [3.578, 10.511, 2.027], [7.384, 8.764, 9.363], [0.178, 6.837, 3.968], [1.253, 7.687, 9.116], [6.454, 2.658, 0.617], [4.72, 5.584, 2.639], [5.905, 8.65, 6.667], [2.944, 6.017, 10.123], [9.356, 5.105, 6.257], [5.846, 5.505, 8.387], [2.639, 8.64, 0.323], [7.694, 10.633, 5.861], [0.316, 0.735, 7.694], [9.513, 5.71, 1.705], [0.983, 0.123, 1.586], [9.352, 0.295, 2.667], [2.616, 8.096, 4.28], [3.3, 4.618, 7.82], [9.821, 4.04, 3.907], [8.036, 0.535, 8.413], [7.02, 3.424, 3.098], [1.098, 9.866, 3.909], [9.486, 2.8, 1.614], [3.634, 4.782, 5.249], [1.186, 3.513, 5.833], [4.94, 2.672, 5.477], [9.522, 8.788, 4.443], [3.709, 3.712, 0.564], [2.349, 2.546, 9.231], [4.729, 0.183, 6.815], [5.815, 5.288, 0.428], [8.16, 4.025, 9.366], [5.458, 10.76, 9.222], [0.807, 4.598, 8.585], [0.871, 5.33, 0.401]], "Ti": [[8.429, 10.216, 4.242], [7.163, 10.554, 9.805], [2.203, 4.074, 10.378], [0.292, 0.646, 3.508], [1.345, 7.11, 0.15]]}}, "structure_relaxed_by_dft": {"cubic_cell_side_angstrom": 10.749, "positions_angstrom": {"Hf": [[0.012, 4.214, 2.008], [2.738, 1.67, 1.543], [3.938, 1.258, 8.418], [6.294, 3.962, 9.734], [7.947, 4.191, 4.749], [0.646, 8.365, 5.296], [2.231, 8.939, 2.347], [1.138, 2.667, 7.634], [5.868, 7.53, 8.344], [9.931, 9.967, 0.851], [9.07, 8.158, 8.434], [5.948, 0.942, 5.443], [6.783, 7.236, 5.313], [4.968, 4.282, 6.807], [9.066, 1.206, 6.862], [9.264, 7.261, 2.757], [4.033, 8.979, 5.919], [9.526, 4.833, 8.243], [5.348, 3.808, 1.983], [2.34, 6.304, 7.994], [4.321, 6.664, 0.775], [1.095, 9.73, 8.281], [7.877, 1.766, 1.813], [3.256, 6.19, 3.837], [4.182, 9.903, 10.696], [5.638, 9.756, 2.731], [0.287, 5.11, 5.075], [2.908, 2.905, 4.809]], "O": [[9.603, 6.54, 9.273], [8.424, 0.52, 0.269], [10.211, 9.536, 9.645], [3.894, 7.479, 7.551], [4.822, 7.269, 4.855], [4.618, 8.213, 2.05], [5.001, 7.976, 10.116], [7.754, 7.179, 7.222], [9.831, 2.89, 7.598], [0.368, 8.205, 1.447], [5.342, 2.817, 8.303], [4.711, 10.312, 4.446], [2.86, 10.306, 8.978], [1.311, 2.96, 0.881], [9.963, 0.702, 5.02], [7.672, 2.451, 5.839], [6.901, 0.655, 3.421], [1.708, 4.641, 3.523], [6.052, 10.322, 0.853], [8.004, 6.238, 3.996], [1.628, 1.868, 3.516], [7.039, 8.795, 3.876], [2.803, 1.884, 6.698], [3.774, 1.157, 10.684], [8.6, 8.696, 1.539], [1.285, 6.54, 6.257], [2.079, 9.288, 6.534], [2.498, 6.798, 1.938], [10.348, 8.802, 7.017], [4.0, 2.58, 2.911], [6.43, 5.202, 5.71], [3.567, 10.487, 2.025], [7.363, 8.744, 9.35], [0.19, 6.829, 3.947], [1.251, 7.687, 9.096], [6.434, 2.646, 0.61], [4.697, 5.569, 2.638], [5.904, 8.63, 6.649], [2.932, 6.01, 10.094], [9.337, 5.095, 6.236], [5.827, 5.493, 8.373], [2.623, 8.61, 0.331], [7.686, 10.603, 5.857], [0.317, 0.738, 7.659], [9.497, 5.682, 1.697], [0.985, 0.131, 1.57], [9.324, 0.286, 2.662], [2.62, 8.11, 4.276], [3.291, 4.605, 7.805], [9.806, 4.019, 3.896], [8.022, 0.527, 8.395], [7.015, 3.399, 3.092], [1.068, 9.846, 3.883], [9.484, 2.768, 1.614], [3.632, 4.766, 5.238], [1.192, 3.51, 5.813], [4.934, 2.656, 5.472], [9.498, 8.756, 4.432], [3.719, 3.716, 0.547], [2.352, 2.543, 9.211], [4.713, 0.17, 6.805], [5.811, 5.281, 0.439], [8.142, 4.023, 9.356], [5.436, 10.721, 9.193], [0.809, 4.615, 8.555], [0.881, 5.319, 0.408]], "Ti": [[8.408, 10.187, 4.231], [7.138, 10.535, 9.789], [2.21, 4.072, 10.35], [0.28, 0.66, 3.491], [1.318, 7.109, 0.157]]}}, "run_times": ["melt and quench on the learned potential PET-MAD-S 1.6 (with VASP's single points, to correct its pressure), 6 runs (99 atoms): 3,629 to 7,085 s each on 4 vCPUs (AMD EPYC, Intel Xeon).", "r²SCAN+rVV10 relaxation in VASP, 6 runs (99 atoms): 315 to 1,862 s each on 16 vCPUs (AMD EPYC, Intel Xeon).", "r²SCAN response to a field in VASP, 4 runs (99 atoms): 804 to 1,832 s each on 16 vCPUs (AMD EPYC, Intel Xeon).", "r²SCAN+rVV10 force constants in VASP, 4 runs (99 atoms): 613 to 1,265 s each on 16 vCPUs (AMD EPYC, Intel Xeon).", "r²SCAN+rVV10 elastic constants in VASP, 6 runs (99 atoms): 1,036 to 2,099 s each on 16 vCPUs (AMD EPYC, Intel Xeon).", "HSE06 levels in VASP, 4 runs (99 atoms): 167 to 254 s each on 16 vCPUs (AMD EPYC, Intel Xeon).", "r²SCAN optical spectrum in VASP, 4 runs (99 atoms): 536 to 884 s each on 16 vCPUs (AMD EPYC, Intel Xeon)."]}